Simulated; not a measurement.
{"formula": "AgAlBr2Cl2", "space_group": "P1", "property": "spin–orbit splittings at the band edges", "method": {"name": "r²SCAN with spin–orbit coupling", "program": "dft", "known_error": "In our tests on 11 semiconductors with no atom heavier than tellurium, r²SCAN's split-off energies were typically 5% under the measured ones (in Carrier and Wei, arXiv:cond-mat/0403409), while its gaps are usually too narrow, and its spin splittings have had only one test against measurement (Sakano et al., arXiv:1205.3005)."}, "notes": ["The bands, and so the gap, were made self-consistent with spin–orbit coupling, with no atom moved.", "Coordinates of k are in the reciprocal axes of the conventional cell.", "The remaining notes are on the crystal's structure and ground state.", "r²SCAN+rVV10 puts Cu's and Ag's filled d levels too high, so such a compound's gap is typically 1 to 2 eV too narrow, and can close."], "values": {"r²SCAN_gap_without_the_coupling_eV": 3.87, "r²SCAN_gap_with_the_coupling_eV": 3.85, "valence_top_at": "near k = (0.52, 0.48, −0.48)", "conduction_bottom_at": "Γ", "valence_spin_splitting_meV": 5, "valence_spin_splitting_coefficient_α_eV_Å": 0.08, "conduction_spin_splitting_meV": 0, "conduction_spin_splitting_coefficient_α_eV_Å": 0.07}, "structure": {"cell": {"a": 5.706, "b": 5.743, "c": 6.602, "alpha": 114.73, "beta": 115.67, "gamma": 89.79}, "sites": [["Ag", "1a", 0, 0, 0], ["Al", "1a", 0.7616, 0.2467, 0.5046], ["Br", "1a", 0.4332, 0.867, 0.2682], ["Br", "1a", 0.6116, 0.571, 0.7406], ["Cl", "1a", 0.1189, 0.1665, 0.7403], ["Cl", "1a", 0.8422, 0.3717, 0.2719]], "relaxed_in": "r²SCAN+rVV10", "starting_structure": "a calculated one from the Open Quantum Materials Database"}, "ground_state": {"method": "r²SCAN+rVV10", "program": "dft", "energy_above_hull_meV_per_atom": 32, "magnetic_order": "none"}, "notes_on_the_results": {"notes": ["Without the coupling, neither edge is a threefold level that lies clear of the other bands, so no split-off energy is given.", "Spins at the valence edge: the band's two branches lie 5.5 meV apart. The edge lies 0.041 Å⁻¹ from the zone-boundary point k = (0.5, 0.5, −0.5), where time reversal makes them meet, and under 1 meV higher than the band there. Near that point they part by 2αk, with a linear coefficient α of 0.08 eV Å roughly across [0 0 1] and next to nothing along it. The spins turn the opposite way to k as k goes round the point, in Dresselhaus's pattern. Their component along any one axis makes up at most 56% of their squared length, with each direction of k weighted by its splitting squared. Rashba's pattern makes up 2% of the spins' squared length, with the same weights.", "Spins at the conduction edge: the band's two branches lie within 1 meV of each other. Near Γ they part by 2αk, with a linear coefficient α of 0.07 eV Å roughly along [1 2 3], 0.06 roughly along [2 −1 1], and next to nothing at right angles to both. The spins circle round the point at right angles to k, in Rashba's pattern. Their component along any one axis makes up at most 58% of their squared length, with each direction of k weighted by its splitting squared. Rashba's pattern makes up 97% of the spins' squared length, with the same weights."]}, "run_times": {"this_property": ["r²SCAN single point, 2 runs (6 atoms): 11 s (4×4×4 k-mesh) and 16 s (280 k-points) on 4 vCPUs (Intel Xeon).", "r²SCAN single point with band energies (6 atoms, 4×4×4 k-mesh, bands at 203 k-points): 8 s on 16 vCPUs (Intel Xeon).", "r²SCAN single point with band energies (6 atoms, 4×4×4 k-mesh, bands at 29 k-points): 9 s on 4 vCPUs (AMD EPYC).", "r²SCAN+SOC single point with band energies (6 atoms, 4×4×4 k-mesh, with a search for the band edges over many further k-points): 16 s on 16 vCPUs (Intel Xeon).", "Together these used 8.8 vCPU-minutes."]}}